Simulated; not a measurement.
{"series": "The residual resistivity of RhSi (MnP type) as it loses its order", "what_changes": "the long-range chemical order, and lastly the lattice", "about": "These values are gathered from the members' own records, and the series may have further members that aren't given here. A pair of members is compared in the methods that have both. The methods disagree on it if two put it in opposite orders, each by more than any stated margin, and it's otherwise too close to tell if one is within that margin. Signs are counted likewise. A percentage is null where the mean size is within the margin. Agreement between methods doesn't show that they're right.", "quantities": [{"quantity": "the residual resistivity, in µΩ·cm", "methods_and_checks": [{"for": ["an order of 0.90", "an order of 0.76", "an order of 0.50"], "about": "The Kubo–Greenwood formula on plane-wave DFT in VASP, with our own extrapolation from an added scattering rate η to none, in three random supercells of about 200 sites, with their atoms at rest after relaxations by a learned potential and then PBEsol. The cells' scatter leaves a value unsure by several per cent or more, in all the methods alike, so close members' order is unsure. We didn't calculate whether a crystal would hold so much disorder. We compared about 680 of our results with about 3 defects for each 100 sites, in PBEsol, with the dilute limit by another method and program, which they needn't match exactly. In hosts with ample carriers, about 530 defects with no spin gave a median of 0.99 times that limit, with four fifths between 0.78 and 1.22 times, and all between 0.3 and 2.5. Another 70 weak scatterers, whose limit is under 5 µΩ·cm, gave 0.8 to 2.3 times, and 34 that were run with spin 0.2 to 1.9. In semimetals and other hosts with few carriers, 46 gave 0.1 to 3.3 times. That leaves out the cases that we call unresolved and ten whose guests lay in another place, and no larger amount was compared. The functionals share these errors, so their spread is no bound on them. This method narrowly passed its lab check on crystals. r²SCAN (or PBEsol, for three with moments) was off by a factor of 1.32 on average, where our limit for passing is 1.35, against the measured residual resistivities of 21 crystals with 2 to 26% of vacancies or solutes. It gave 0.6 to 1.3 times the measured value, but 3.5 times for one nitride whose perfect crystal is unstable. It put in the right order all ten pairs that differ only in amount, and whose measured values differ by over 20%. None had interstitials or exchanged atoms, and none was of NiAl, TiN, Ru, Mo, Rh or Ir."}, {"for": ["amorphous"], "about": "The Kubo–Greenwood formula on plane-wave DFT in VASP, with our own extrapolation from an added scattering rate η to none, in three glasses of about 140 atoms that a learned potential quenched, with their atoms at rest after relaxations by a learned potential and then PBEsol. The cells' scatter leaves a value unsure by several per cent or more, in all the methods alike, so close members' order is unsure. We haven't tested the size of the glass's cell, or the speed of its quench. This method missed its lab check on glasses. r²SCAN (or PBEsol, for one with moments) was off by a factor of 1.5 on average, where our limit for passing is 1.35, against the measured resistivities of 14 amorphous alloys of transition metals with Si, Al or N. It was too low for 12 of them, and sevenfold too low for the richest in Si. It also put two of Ti with Si in the wrong order, among three pairs that differ only in composition. All were of two elements, only one had N, and none had Cu, Ru, Rh, Ir, B, C, O or two transition metals."}], "members": [{"member": "an order of 0.90", "note": "The perfect crystal should give zero, but gives 27 µΩ·cm in r²SCAN, 32 µΩ·cm in PBEsol and 32 µΩ·cm in LDA, as the fit can take low transitions between a crystal's own bands for scattering. This value may be too high by about as much. The perfect crystal has few or slow carriers, which so few k-points sample poorly, so with few or weak defects the value may be off severalfold. A cell changed its shape by 4%, which a film's surroundings might not allow.", "r²SCAN": 250.0, "PBEsol": 240.0, "LDA": 238.0}, {"member": "an order of 0.76", "note": "The perfect crystal should give zero, but gives 27 µΩ·cm in r²SCAN, 32 µΩ·cm in PBEsol and 32 µΩ·cm in LDA, as the fit can take low transitions between a crystal's own bands for scattering. But these cells' spectrum in PBEsol is flat on average up to 0.3 eV, and each method's value is within 10% of what its lowest 0.05 eV gives with no fit, so the fit probably doesn't err so here. The perfect crystal has few or slow carriers, which so few k-points sample poorly, so with few or weak defects the value may be off severalfold. In the relaxation up to 22% of a cell's atoms on sites moved by over 0.6 Å, so the lattice has partly rebuilt itself, and the name says only how it began. A cell changed its shape by 7%, which a film's surroundings might not allow.", "r²SCAN": 287.0, "PBEsol": 273.0, "LDA": 270.0}, {"member": "an order of 0.50", "note": "In the relaxation up to 84% of a cell's atoms on sites moved by over 0.6 Å, so the lattice has partly rebuilt itself, and the name says only how it began. A cell changed its shape by 13%, which a film's surroundings might not allow. A relaxation stopped early, with forces of up to 0.13 eV/Å and pressures of up to 0.2 GPa.", "r²SCAN": 257.0, "PBEsol": 250.0, "LDA": 248.0}, {"member": "amorphous", "note": "Above about 300 µΩ·cm, localisation and the functionals' too small gaps matter, so the true value may be far higher. A relaxation stopped early, with forces of up to 0.14 eV/Å and pressures of up to 0.2 GPa.", "r²SCAN": 328.0, "PBEsol": 312.0, "LDA": 309.0}], "agreement": {"margin": 2.0, "all methods": {"on_each_member's_sign": {"agree": 4, "disagree": 0}, "on_each_pair's_order": {"agree": 6, "disagree": 0}}, "PBEsol against r²SCAN": {"on_each_member's_sign": {"agree": 4, "disagree": 0}, "on_each_pair's_order": {"agree": 6, "disagree": 0}, "mean_difference": -11.8, "mean_absolute_difference_as_percent_of_the_mean_size": 4.2, "mean_absolute_difference_in_changes_between_members_as_percent_of_their_mean_size": 11.7}, "LDA against r²SCAN": {"on_each_member's_sign": {"agree": 4, "disagree": 0}, "on_each_pair's_order": {"agree": 6, "disagree": 0}, "mean_difference": -14.2, "mean_absolute_difference_as_percent_of_the_mean_size": 5.1, "mean_absolute_difference_in_changes_between_members_as_percent_of_their_mean_size": 13.3}}}]}